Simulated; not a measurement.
{"formula": "BaCa2MgSi2O8", "space_group": "P-3", "property": "core-level binding energy in X-ray photoemission", "of": {"line": "Mg 2p3/2"}, "method": {"name": "HSE06 without the valence electrons' spin–orbit coupling, with a core electron taken out of one atom in a supercell of 42 atoms, and the valence electrons relaxed (ΔSCF)", "program": "dft", "known_error": "In our tests without moments, this calculation in HSE06 missed 25 measured lines of B to Ti by 0.45 eV on average, mostly on the low side."}, "notes": ["The hole leaves the supercell charged. The DFT code adds 0.82 eV for its periodic images, with the electrons' permittivity of 3.1 to 3.2 that it gives in r²SCAN.", "Counted from the valence band's top, an energy tells as much of that top as of the atom's charge, and a spectrum that is counted from the Fermi level would lie higher.", "The energies are the calculation's own, with no measured line to set their scale. In the supercell, the DFT code's search for a lower state of the electrons was off. Satellites, vibrations and surfaces are left out.", "The remaining notes are on the crystal's structure and ground state.", "The gap in r²SCAN is typically 20 to 30% too narrow, by our tests."], "caution": "The crystal's structure or ground state is in some doubt; see the notes after the results.", "values": {"binding_energy_from_the_valence_band_top_eV": 47.01, "counted_from": "the valence band's top"}, "structure": {"cell": {"a": 5.425, "c": 6.8}, "sites": [["Ba", "1a", 0, 0, 0], ["Ca", "2d", "1/3", "2/3", 0.3407], ["Mg", "1b", 0, 0, 0.5], ["Si", "2d", "1/3", "2/3", 0.7727], ["O", "2d", "1/3", "2/3", 0.0085], ["O", "6g", 0.1163, 0.3544, 0.6752]], "relaxed_in": "r²SCAN", "starting_structure": "a measured one from the Crystallography Open Database"}, "ground_state": {"method": "r²SCAN", "program": "dft", "energy_above_hull_meV_per_atom": 0, "magnetic_order": "none"}, "notes_on_the_results": {"notes": ["The same calculation in plain r²SCAN gives 49.11 eV. Part of that difference is the core's own, and alike in all of the element's crystals.", "The remaining notes are on the crystal's structure and ground state.", "Learned potentials relaxed some other structures of this formula and put them higher, and DFT didn't calculate them, so one may still be lower."]}, "run_times": {"this_property": ["HSE06 single point (14 atoms, 3×3×3 k-mesh): 10 s on 16 vCPUs (AMD EPYC).", "r²SCAN DFPT permittivity and Born charges with their ground state (14 atoms, 72 k-points, further k-points of its own for the field's response): 9 s on 16 vCPUs (AMD EPYC).", "pydefect, image-charge correction: 2 s on 4 vCPUs (AMD EPYC).", "HSE06 ΔSCF core-level binding energy from a ground state and a spin-polarised core-hole run (42 atoms, 9 k-points): 3.3 min on 16 vCPUs (AMD EPYC).", "r²SCAN single point (14 atoms, 3×3×3 k-mesh): 6 s on 4 vCPUs (AMD EPYC).", "r²SCAN ΔSCF core-level binding energy from a ground state and a spin-polarised core-hole run (42 atoms, 9 k-points): 19 s on 16 vCPUs (AMD EPYC).", "Together these used 63 vCPU-minutes."]}}